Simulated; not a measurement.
{"formula": "Rb2BaNpSe4", "space_group": "P2/m", "property": "electric field gradients and quadrupole couplings", "method": {"name": "r²SCAN+rVV10", "program": "dft", "known_error": "In our tests on 74 crystals, none a known magnet or with a U, 83 quadrupole couplings lay typically 10% from the measured ones, but small ones can be far off, and in four salts with nearly degenerate d orbitals Fe's Mössbauer splittings were mostly 1.6 to 3 times too large."}, "notes": ["The gradients are for atoms at rest. Vzz is the tensor's principal value of largest size. A coupling is the size of eQVzz/h, for the isotope's tabulated quadrupole moment Q (Stone, IAEA, INDC(NDS)-0833, 2021). A site's number counts its element's sites in the structure's order.", "Spin–orbit coupling is left out, which can move the gradients at and beside Np. In our tests it moved some heavy elements' by next to nothing, and Bi's in Bi₂Se₃ by over half.", "The gradients are those of the magnetic state, whose order, uneven filling of the orbitals or slight distortion can give a site a gradient or an asymmetry that the structure's symmetry forbids. Where it makes a site's atoms differ, the largest is given. An NQR line leaves out the hyperfine field of that order, which would split it.", "The remaining notes are on the crystal's structure and ground state.", "A partly filled 5f shell has several states in r²SCAN, and a calculation can end in one that is up to 0.1 eV per atom above the lowest, with another gap and another ranking of the magnetic orders.", "The ground state's moments on neptunium are the spins alone, without the orbital moments that spin–orbit coupling brings. The real moments on neptunium, and their order, may be quite different, or they may vanish.", "r²SCAN puts the filled 5f levels of neptunium too high and the empty ones too low, so the real gap may be much wider than r²SCAN's.", "r²SCAN+rVV10 can choose the wrong magnetic order, or give one to a crystal that really has none."], "caution": "Some of these results are doubtful; see the notes after them.", "values": {"sites": {"Rb1": {"Vzz_1e21_V_per_m2": -2.92, "asymmetry": 0.48, "Vzz_axis": "at 39° to its shortest bond (to Se)", "isotope": "87Rb", "quadrupole_coupling_size_MHz": 9.42, "highest_NQR_line_MHz": 4.89}, "Rb2": {"Vzz_1e21_V_per_m2": -4.7, "asymmetry": 0.58, "Vzz_axis": "at 48° to its shortest bond (to Se)", "isotope": "87Rb", "quadrupole_coupling_size_MHz": 15.2, "highest_NQR_line_MHz": 7.99}, "Ba": {"Vzz_1e21_V_per_m2": 7.8, "asymmetry": 0.99, "isotope": "137Ba", "quadrupole_coupling_size_MHz": 44.5, "highest_NQR_line_MHz": 25.6}, "Np": {"Vzz_1e21_V_per_m2": null}, "Se1": {"Vzz_1e21_V_per_m2": 5.5, "asymmetry": 0.37}, "Se2": {"Vzz_1e21_V_per_m2": -7.12, "asymmetry": 0.12}}}, "structure": {"cell": {"a": 7.934, "b": 4.421, "c": 8.207, "beta": 107.77}, "sites": [["Rb", "1a", 0, 0, 0], ["Rb", "1e", 0.5, 0.5, 0], ["Ba", "1f", 0, 0.5, 0.5], ["Np", "1g", 0.5, 0, 0.5], ["Se", "2m", 0.2748, 0, 0.7054], ["Se", "2n", 0.2934, 0.5, 0.3023]], "relaxed_in": "r²SCAN+rVV10", "starting_structure": "a calculated one from the Alexandria database"}, "ground_state": {"method": "r²SCAN+rVV10", "program": "dft", "energy_above_hull_meV_per_atom": 34, "magnetic_order": "ferromagnetic", "kind_of_order_is_decided_in_this_method": false}, "notes_on_the_results": {"notes": ["In 10²¹ V/m², Vzz comes out as −17.9 (asymmetry 0.56) at Np. That isn't given as a value, since the f shell may be partly filled, and this calculation can't be relied on for which of its orbitals are filled.", "Where the asymmetry is near 1, Vzz's sign and axis say little.", "The remaining notes are on the crystal's structure and ground state.", "The magnetic order is undecided, since the states that were compared may fill their orbitals differently."]}, "run_times": {"this_property": ["r²SCAN+rVV10 single point with electric field gradients (8 atoms, 140 k-points, spin-polarised): 45 s on 16 vCPUs (Intel Xeon)."]}}